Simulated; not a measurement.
{"formula": "ZnSe", "space_group": "F-43m", "property": "the elastic constants, and the bulk, shear and Young's moduli", "method": {"name": "small strains, starting from the crystal as relaxed in r²SCAN+rVV10", "program": "our DFT code", "run_in": "r²SCAN+rVV10", "as_run": ["Our DFT code strained the relaxed crystal, in r²SCAN+rVV10."], "in_general": "The cell is strained slightly along each independent direction, its atoms are relaxed, and the elastic constants are read from the stresses, in the ground state's own method and magnetic order. The moduli are Hill's means for a dense polycrystal at 0 K. They say how a perfect crystal gives at first, and nothing of when it yields or breaks. Our DFT code, VASP or ABINIT gives the forces and stresses, and our own scripts fit the constants to them. Outside our DFT code they also relax the atoms, and they correct VASP's stress for its cutoff."}, "notes": ["Our DFT code strained the relaxed crystal, in r²SCAN+rVV10."], "structure": {"cell": {"a": 5.641}, "sites": [["Zn", "4a", 0, 0, 0], ["Se", "4c", 0.25, 0.25, 0.25]], "relaxed_in": "r²SCAN+rVV10", "starting_structure": "a measured one from the Crystallography Open Database"}, "values": {"bulk_modulus_in_GPa": 68, "shear_modulus_in_GPa": 30, "Young's_modulus_in_GPa": 78}, "notes_on_the_results": {"notes": ["Elastic constants in GPa (atoms relaxed under strains of about 1%): C₁₁ = 92.2, C₁₂ = 55.8, C₄₄ = 41.5.", "A polycrystal, by Hill's mean: bulk modulus 67.9 GPa, shear modulus 29.8 GPa, Young's modulus 78.0 GPa, Poisson's ratio 0.31."]}, "run_times": {"this_calculation": ["Our DFT code, r²SCAN+rVV10 relaxation in a fixed cell for the elastic constants, 2 runs (2 atoms, 432 k-points, 3 steps): 13 s each on 4 vCPUs (Intel Xeon)."]}}